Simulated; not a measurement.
{"formula": "C14H13N5O5", "space_group": "P-1", "property": "point defect", "of": {"defect": "Cl on O's site", "site": ["O", "2i", 0.381, 0.7292, 0.931]}, "method": {"name": "HSE06 supercell at one k-point, with the atoms held where r²SCAN+rVV10 left them after a search in PBEsol, and corrected for its size", "program": "VASP 6.6.1, with our DFT code for the band gap and the permittivities, and pydefect 0.10.1 for the correction"}, "notes": ["Charges from +1 to −1 were calculated, in a supercell of 148 atoms whose images lie 9.3 Å apart. There, at one mean-value k-point, away from Γ, VASP relaxed twelve defect structures with PBEsol, and then, with r²SCAN+rVV10, the best at each charge that the defect held. A relaxation stops, often at its first step in the second functional, once it is predicted to gain under 4 meV more in the first or 8 meV in the second, and that gain is counted. One that runs out of steps may have up to 50 meV left. The size correction (after Kumagai and Oba) uses a static permittivity of 2.7 to 6.2 by axis. Of three sites it is on the one that is lowest at a charge of +1, by 0.23 and 2.12 eV in PBEsol. Its other charges were started only there, and on another site its levels may differ. Of the five sites that O has, only three were calculated.", "Only the nearest neighbours are listed, so longer bonds may be left out."], "caution": "Some of these results are doubtful; see the notes after them.", "values": {"host_band_gap_eV": 2.57, "stable_charges": [1, 0, -1], "transition_levels": [{"charges": "+1/0", "above_valence_band_eV": 0.99, "below_conduction_band_eV": 1.58}, {"charges": "0/-1", "above_valence_band_eV": 1.76, "below_conduction_band_eV": 0.81}]}, "structure": {"cell": {"a": 5.814, "b": 7.672, "c": 16.149, "alpha": 82.38, "beta": 81.01, "gamma": 86.44}, "sites": [["C", "2i", 0.0386, 0.4538, 0.1149], ["C", "2i", 0.0309, 0.4839, 0.807], ["C", "2i", 0.0707, 0.2212, 0.5222], ["C", "2i", 0.1015, 0.9716, 0.1008], ["C", "2i", 0.1086, 0.0574, 0.2458], ["C", "2i", 0.1638, 0.5025, 0.2333], ["C", "2i", 0.2074, 0.5481, 0.312], ["C", "2i", 0.2184, 0.9768, 0.1768], ["C", "2i", 0.2306, 0.6957, 0.5524], ["C", "2i", 0.2702, 0.4042, 0.1132], ["C", "2i", 0.2946, 0.6253, 0.4679], ["C", "2i", 0.4195, 0.9938, 0.319], ["C", "2i", 0.4413, 0.9012, 0.1822], ["C", "2i", 0.458, 0.0918, 0.7459], ["H", "2i", 0.0645, 0.8803, 0.7543], ["H", "2i", 0.0425, 0.9307, 0.9016], ["H", "2i", 0.0679, 0.5584, 0.9327], ["H", "2i", 0.071, 0.1539, 0.3956], ["H", "2i", 0.0316, 0.8422, 0.1014], ["H", "2i", 0.225, -0.0063, 0.0426], ["H", "2i", 0.2029, 0.4383, 0.7813], ["H", "2i", 0.2862, 0.1503, 0.7392], ["H", "2i", 0.3245, 0.4825, 0.4751], ["H", "2i", 0.3726, 0.5014, 0.3328], ["H", "2i", 0.4523, 0.6858, 0.4325], ["H", "2i", 0.4933, 0.0059, 0.3755], ["H", "2i", 0.4667, 0.1624, 0.8703], ["O", "2i", 0.255, 0.1566, 0.5399], ["O", "2i", 0.3491, 0.4315, 0.1845], ["O", "2i", 0.3592, 0.322, 0.9832], ["O", "2i", 0.3431, 0.6752, 0.6106], ["O", "2i", 0.381, 0.7292, 0.931], ["N", "2i", 0.0202, 0.7852, 0.5514], ["N", "2i", 0.0481, 0.6409, 0.3539], ["N", "2i", 0.0901, 0.6784, 0.4281], ["N", "2i", 0.2063, 0.0664, 0.3147], ["N", "2i", 0.4264, 0.3278, 0.0521]], "relaxed_in": "r²SCAN+rVV10", "starting_structure": "a measured one from the Crystallography Open Database"}, "ground_state": {"method": "r²SCAN+rVV10", "program": "our DFT code", "energy_above_hull_meV_per_atom": 346, "magnetic_order": "none"}, "notes_on_the_results": {"notes": ["VASP then ran HSE06 on three of the defect's structures and on the perfect cell, with the atoms held. Those are the states that were stable in r²SCAN or might become so, and the hybrid hasn't tested any other charge. The valence-band top is the perfect cell's highest level, moved by r²SCAN's step from its k-point to the true top, and the gap of 2.6 eV is HSE06's by our DFT code.", "As the Fermi level rises through the gap, the defect's charge goes from +1 to 0, then −1. (+1/0) lies 0.99 eV above the valence-band top and 1.58 eV below the conduction-band bottom. (0/−1) lies 1.76 eV above the valence-band top and 0.81 eV below the conduction-band bottom.", "Counting from the valence-band top, the study from r²SCAN+rVV10's energies, in the same gap, has (+1/0) at 0.89 eV; (0/−1) at 1.76 eV.", "At a charge of +1, it has 1 N at 1.78 Å, where O had 1 N at 1.23 Å, and lies 0.3 Å off the site. At a charge of 0, with one unpaired electron and 68% of the atoms' spin on one N, one O and one Cl, it has 1 N at 2.00 Å, where O had 1 N at 1.23 Å, and lies 0.4 Å off the site. At a charge of −1, it has 4 H at 2.40 to 2.82 Å and 1 N at 2.62 Å, where O had 1 N at 1.23 Å and 3 H at 2.30 to 2.90 Å, and lies 0.8 Å off the site, and 5 H atoms have moved 0.6 to 0.8 Å off their sites.", "At a charge of −1, HSE06 leaves a force of 1.1 eV/Å, net of any in the perfect cell, on an atom, so that state might gain up to some tenths of an eV by relaxing.", "HSE06 often makes so wide a gap too narrow, by a few tenths of an eV or, in the widest, by over 2 eV, so levels may lie further from one edge or both than is given, and one just inside the true gap may be missed.", "The remaining notes are on the crystal's structure and ground state.", "Its volume ends 5% smaller than in the measured structure from which it began. The calculation leaves out thermal and zero-point expansion.", "In our tests on crystals of molecules, so narrow a gap in r²SCAN+rVV10 was typically 25 to 40% narrower than HSE06's, which may itself be too narrow."], "on_the_method": {"known_error": "Twenty donors' levels were 0.13 eV from measured ones on average, but the eight deeper than 0.1 eV were 0.3 off and the worst 1.2."}}, "run_times": {"this_property": ["Our DFT code, r²SCAN single point, 2 runs (74 atoms): 9 s (18 k-points) and 33 s (60 k-points) on 16 vCPUs (AMD EPYC).", "Our DFT code, r²SCAN single point with band energies, 3 runs (74 atoms): from 17 s (32 k-points, bands at 4 k-points) to 26 s (18 k-points, bands at 72 k-points) on 16 vCPUs (AMD EPYC), summing to 65 s.", "Our DFT code, HSE06 single point with band energies (74 atoms, 18 k-points, bands at 3 k-points): 6.3 min on 32 vCPUs (AMD EPYC).", "Our DFT code, r²SCAN DFPT Γ-point phonons, permittivity and Born charges with their ground state (74 atoms, 24 k-points, further k-points of its own for the field's response): 3.7 min on 16 vCPUs (AMD EPYC).", "pydefect, finite-size charge corrections, 15 runs: 2 to 4 s each on 4 vCPUs, summing to 47 s.", "Its runs, timed or not, include those on the perfect crystal, and the semilocal search for the defect's structures."]}}